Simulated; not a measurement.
{"formula": "Pd3Pt4Sn", "space_group": "Pmma", "property": "Mössbauer parameters", "of": {"nucleus": "119Sn"}, "method": {"name": "r²SCAN", "program": "dft", "known_error": "In our tests its isomer shifts missed 27 measured ones by 0.12 mm/s on average, and its splittings were typically a quarter off, and too large for tin(II)."}, "notes": ["The parameters are for atoms at rest. Velocities are for the γ ray of 23.87 keV. The splitting has the sign of eQVzz, for the excited level's tabulated quadrupole moment Q of −132 mb (Stone, IAEA, INDC(NDS)-0833, 2021).", "The isomer shift is against CaSnO₃ or SnO₂, from the density at the nucleus by a straight line that is fitted to the measured shifts of 27 sites. How well it ranks similar crystals hasn't been tested.", "Spin–orbit coupling is left out, which can move the gradients at and beside Pt and Sn. In our tests it moved some heavy elements' by next to nothing, and Bi's in Bi₂Se₃ by over half."], "structure": {"cell": {"a": 9.225, "b": 5.575, "c": 4.863}, "sites": [["Pd", "2a", 0, 0, 0], ["Pd", "2e", 0.25, 0, 0.3196], ["Pd", "2f", 0.25, 0.5, 0.3246], ["Pt", "4h", 0, 0.2483, 0.5], ["Pt", "4k", 0.25, 0.2434, 0.8166], ["Sn", "2b", 0, 0.5, 0]], "relaxed_in": "r²SCAN", "starting_structure": "a calculated one from the Alexandria database"}, "values": {"sites": {"Sn": {"isomer_shift_mm_per_s": 1.19, "quadrupole_splitting_mm_per_s": -0.26, "Vzz_1e21_V_per_m2": 2.87, "asymmetry": 0.68, "Vzz_axis": "along a"}}}, "ground_state": {"method": "r²SCAN", "program": "dft", "energy_above_hull_meV_per_atom": 41, "magnetic_order": "none"}, "notes_on_the_results": {"notes": ["By Löwdin's projections, Sn's valence shell holds 1.32 s and 2.68 p electrons, of which the p orbital along the axis of Vzz holds 0.89 electrons, and the two across it 0.90 each on average. These counts move charge from anions to cations, so they compare only between sites with like neighbours, and to about 0.03 electron. In our tests an imbalance of under 0.2 electron followed the gradient poorly. In a few test crystals an s electron was worth about +3.6 mm/s of shift, and a p electron −0.4."]}, "run_times": {"this_property": ["r²SCAN single point with electric field gradients, 2 runs (16 atoms): 32 s (392 k-points) and 56 s (720 k-points) on 16 vCPUs (Intel Xeon).", "r²SCAN single point (16 atoms, 392 k-points): 33 s on 16 vCPUs (Intel Xeon).", "Together these used 32 vCPU-minutes."]}}